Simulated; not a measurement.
{"formula": "Li5PS4Cl2", "space_group": "Amm2", "property": "relaxed structure and formation energy", "method": {"name": "r²SCAN", "program": "dft", "known_error": "On compounds other than oxides and halides in our tests, it missed measured formation enthalpies by 0.06 eV per atom and volumes by 1.6% on average. Its competing phases and elements may have used any of our builds. Put on one zero, their energies agreed within 0.13 meV per atom in nine of ten, but about one magnetic run in fifty ended in another state."}, "notes": ["A learned potential took the relaxation's first steps, and DFT finished it. No distortion of lower symmetry was looked for, except any that an order of spins or orbitals brings, so the crystal may be unstable against one.", "The hull is built from a list of measured and predicted phases of these elements, in the same method. Most of those were relaxed by a learned potential and then loosely by DFT, which in a few left the potential's cell as it was.", "A label such as Li1 counts that element's sites, in the structure's order.", "Our list of phases has no other structure of this formula, so none was compared.", "The relaxed crystal is itself among the listed phases, one from the Materials Project.", "The gap in r²SCAN is typically 20 to 30% too narrow, by our tests."], "structure": {"cell": {"a": 7.181, "b": 10.397, "c": 5.97}, "sites": [["Li", "2a", 0, 0, 0], ["Li", "8f", 0.254, 0.1926, 0.4868], ["P", "2b", 0.5, 0, 0.9434], ["S", "4c", 0.2673, 0, 0.7431], ["S", "4e", 0.5, 0.1601, 0.1456], ["Cl", "4d", 0, 0.1767, 0.2341]], "relaxed_in": "r²SCAN", "before_relaxation": {"source": "a calculated one from the Materials Project", "space_group": "Amm2", "cell": {"a": 7.212, "b": 10.494, "c": 6.024}, "sites": [["Li", "2a", 0, 0, 0], ["Li", "8f", 0.2547, 0.1925, 0.4848], ["P", "2b", 0.5, 0, 0.9362], ["S", "4c", 0.2665, 0, 0.7379], ["S", "4e", 0.5, 0.1598, 0.1371], ["Cl", "4d", 0, 0.1767, 0.2342]]}}, "values": {"formation_energy_eV_per_atom": -1.397, "energy_above_hull_meV_per_atom": 19, "cohesive_energy_eV_per_atom": 3.54, "band_gap_eV": 3.12, "gap_is_direct": false, "least_direct_gap_eV": 3.21, "density_g_per_cm3": 1.97, "volume_Å3_per_atom": 18.57, "magnetic_order": "none", "dimensions_of_bonding": 3, "is_polar": true, "nearest_neighbours_Å": {"P–S": 2.05, "Li–Cl": 2.31}, "neighbours": {"Li1": "2 Cl at 2.31 Å and 2 S at 2.46 Å [LiCl₂S₂ tetrahedron, angles 103 to 112°]", "Li2": "2 Cl at 2.37 and 2.71 Å and 3 S (2 at 2.52 and 1 at 2.72 Å) [LiCl₂S₃ square pyramid]", "P": "4 S (2 at 2.05 and 2 at 2.06 Å)", "S1": "1 P at 2.05 Å and 3 Li (1 at 2.46 and 2 at 2.52 Å)", "S2": "1 P at 2.06 Å and 4 Li (2 at 2.52 and 2 at 2.72 Å)", "Cl": "5 Li (1 at 2.31, 2 at 2.37 and 2 at 2.71 Å)"}, "shortest_distances_of_other_pairs_Å": {"Li–Li": 3.21}, "lowest_mixture_of_other_formulas": [{"formula": "Li15P4S16Cl3", "space_group": "I-43d", "share_of_atoms": 0.792, "formation_energy_eV_per_atom": -1.243, "structure_is_from": "OQMD"}, {"formula": "LiCl", "space_group": "Fm-3m", "share_of_atoms": 0.208, "formation_energy_eV_per_atom": -2.071, "structure_is_from": "the Materials Project"}], "energy_above_that_mixture_meV_per_atom": 19}, "notes_on_the_results": {"notes": ["Through its 2 S and 2 Cl, Li1 shares corners with 12 Li (Li–Cl/S–Li 94 to 116°) and 2 P. Through its 3 S and 2 Cl, Li2 shares edges with 4 Li, and corners with 8 Li (Li–Cl/S–Li 94 to 146°) and 3 P. Through its 4 S, P shares corners with 14 Li.", "The formation energy is relative to bcc Li, black P (measured enthalpies usually start from red P or else from white P, which lies higher), orthorhombic S₈ and Cl₂ molecules.", "No moments survive from a start with parallel spins.", "The band gap is indirect, from the zone-boundary point k = (0.5, 1, 0) to the zone-boundary point k = (0, 1, 0). The least direct gap lies at the zone-boundary point k = (0, 1, 0). Here k is in the reciprocal axes of the conventional cell."]}, "run_times": {"relaxation_and_ground_state": ["The learned potential PET-MAD, first guess at the structure, which DFT may not use (12 atoms): 10 s on 4 vCPUs (Intel Xeon).", "r²SCAN single point, 2 runs (12 atoms): 19 s (180 k-points) and 23 s (48 k-points, spin-polarised) on 4 vCPUs (Intel Xeon).", "r²SCAN relaxation (12 atoms, 48 k-points, 6 steps): 12 s on 4 vCPUs (Intel Xeon).", "r²SCAN single point with band energies, 3 runs (12 atoms, 48 k-points): from 8 s (bands at 8 k-points) to 25 s (bands at 68 k-points) on 4 vCPUs (Intel Xeon), summing to 44 s.", "Together these used 7.2 vCPU-minutes."]}}